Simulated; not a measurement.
{"material": "amorphous Y₀.₉Ta₀.₁O₁.₆ on GaN", "family": "amorphous insulators on GaN and silicon carbide", "design": {"channel": "GaN", "host": "Y", "guest": "Ta", "share": 0.1, "nitrogen": 0}, "what": "one periodic stack of amorphous Y₀.₉Ta₀.₁O₁.₆ and GaN(0001), with two interfaces", "formula": "Ga120Ta4Y36H18N120O73", "method": "Quenched from the melt with the learned potential PET-MAD, and partly relaxed in r²SCAN with the channel's inner planes held. The barriers use this stack's line-up, HSE06 edges for the channel, and dielectric-dependent PBE0 edges for the vibrating glass. The channel is two mirrored halves, whose backs are capped with hydrogen and face each other across a gap.", "check_against_measurements": {"summary": "Barriers for holes were compared with 18 photoemission values from three groups, mostly of simple oxides on GaN. A change of insulator within one group's values was 0.63 eV off, against 1.03 eV for predicting no change, but among the metal oxides alone it was hardly better than predicting no change. Barriers for electrons failed the same check (1.6 eV off, no better than no change), and oxynitrides, the interface's own dipole and the other properties are unchecked.", "properties": {"barrier for holes": {"bar": "missed, with an error in a change of 0.63 eV, where 0.5 was allowed and predicting no change gives 1.03", "least_change_taken_as_resolved": "0.65 eV"}}, "failed": {"barrier for electrons": "an error in a change of 1.63 eV, against a bar of 0.50 and 1.60 for predicting no change"}}, "known_limit": "Against 12 measured cases on GaN and SiC, ten of this method's conduction edges were within about 0.8 eV, as often high as low. MgO's was about 3 eV too low, and that of an oxide of Al and Ti 1.5 eV too high. So a change in the barrier for electrons between insulators was no better than predicting none.", "caveats": ["By our own rule, a cell is partly crystallised if its cations' strongest Bragg peak is over half a perfect crystal's. Glassy ones have 0.15 to 0.4 of it, and some lie between.", "The hybrid's gaps of these glasses can miss those of real films by about 2 eV either way. Silica's is 9.9 eV against a measured 8.9 (Afanas'ev and Stesmans, 2000), and MgO's barriers on GaN are 2.3 eV for holes and 0.1 for electrons, against a measured 1.2 and 2.8 (Supardan and colleagues, 2019)."], "quench_ps": 13.8, "partly_crystallised": false, "strongest_bragg_peak_of_the_cations": 0.27, "barriers_ev": {"electrons": 1.698, "holes": 0.88}, "r2scan_gap_at_one_k_point_ev": 2.343, "largest_force_left_ev_angstrom": 0.171, "structure_from_learned_potential": {"lattice_angstrom": [[9.567, 5.524, 0.0], [-9.567, 5.524, 0.0], [0.0, 0.0, 48.176]], "sites_fractional": [["Ga", 0.0153, 0.5053, 0.581], ["Ga", 0.1658, 0.8354, 0.5836], ["Ga", 0.9996, 0.9927, 0.5823], ["Ga", 0.164, 0.3292, 0.5832], ["Ga", 0.3462, 0.6628, 0.5822], ["Ga", 0.3362, 0.1677, 0.5754], ["Ga", 0.4967, 0.4919, 0.5831], ["Ga", 0.6754, 0.838, 0.5838], ["Ga", 0.4948, 0.9896, 0.5815], ["Ga", 0.6668, 0.3283, 0.5848], ["Ga", 0.8343, 0.6609, 0.5868], ["Ga", 0.8315, 0.1711, 0.5821], ["N", 0.1816, 0.6758, 0.5692], ["N", 0.3311, 0.9985, 0.5684], ["N", 0.1665, 0.1638, 0.5692], ["N", 0.3315, 0.4919, 0.5686], ["N", 0.5068, 0.8297, 0.5683], ["N", 0.5061, 0.3318, 0.5683], ["N", 0.6674, 0.662, 0.5718], ["N", 0.8393, 0.0058, 0.569], ["N", 0.661, 0.1623, 0.5693], ["N", 0.8365, 0.496, 0.5712], ["N", 0.9958, 0.8251, 0.5693], ["N", 0.0022, 0.3324, 0.5685], ["Ga", 0.1694, 0.6685, 0.5287], ["Ga", 0.3328, 0.9979, 0.5277], ["Ga", 0.1648, 0.1664, 0.528], ["Ga", 0.3329, 0.499, 0.5285], ["Ga", 0.5011, 0.8323, 0.5284], ["Ga", 0.5029, 0.335, 0.5277], ["Ga", 0.6676, 0.6666, 0.53], ["Ga", 0.8336, 0.0008, 0.5288], ["Ga", 0.6661, 0.1666, 0.5288], ["Ga", 0.8336, 0.5, 0.5297], ["Ga", 0.9989, 0.8313, 0.529], ["Ga", 0.0001, 0.333, 0.5283], ["N", 0.0, 0.5, 0.5152], ["N", 0.1667, 0.8333, 0.5152], ["N", 0.0, 0.0, 0.5152], ["N", 0.1667, 0.3333, 0.5152], ["N", 0.3333, 0.6667, 0.5152], ["N", 0.3333, 0.1667, 0.5152], ["N", 0.5, 0.5, 0.5152], ["N", 0.6667, 0.8333, 0.5152], ["N", 0.5, 0.0, 0.5152], ["N", 0.6667, 0.3333, 0.5152], ["N", 0.8333, 0.6667, 0.5152], ["N", 0.8333, 0.1667, 0.5152], ["Ga", 0.0, 0.5, 0.4746], ["Ga", 0.1667, 0.8333, 0.4746], ["Ga", 0.0, 0.0, 0.4746], ["Ga", 0.1667, 0.3333, 0.4746], ["Ga", 0.3333, 0.6667, 0.4746], ["Ga", 0.3333, 0.1667, 0.4746], ["Ga", 0.5, 0.5, 0.4746], ["Ga", 0.6667, 0.8333, 0.4746], ["Ga", 0.5, 0.0, 0.4746], ["Ga", 0.6667, 0.3333, 0.4746], ["Ga", 0.8333, 0.6667, 0.4746], ["Ga", 0.8333, 0.1667, 0.4746], ["N", 0.1667, 0.6667, 0.4613], ["N", 0.3333, 1.0, 0.4613], ["N", 0.1667, 0.1667, 0.4613], ["N", 0.3333, 0.5, 0.4613], ["N", 0.5, 0.8333, 0.4613], ["N", 0.5, 0.3333, 0.4613], ["N", 0.6667, 0.6667, 0.4613], ["N", 0.8333, 1.0, 0.4613], ["N", 0.6667, 0.1667, 0.4613], ["N", 0.8333, 0.5, 0.4613], ["N", 0.0, 0.8333, 0.4613], ["N", 1.0, 0.3333, 0.4613], ["Ga", 0.1667, 0.6667, 0.4207], ["Ga", 0.3333, 1.0, 0.4207], ["Ga", 0.1667, 0.1667, 0.4207], ["Ga", 0.3333, 0.5, 0.4207], ["Ga", 0.5, 0.8333, 0.4207], ["Ga", 0.5, 0.3333, 0.4207], ["Ga", 0.6667, 0.6667, 0.4207], ["Ga", 0.8333, 1.0, 0.4207], ["Ga", 0.6667, 0.1667, 0.4207], ["Ga", 0.8333, 0.5, 0.4207], ["Ga", 0.0, 0.8333, 0.4207], ["Ga", 1.0, 0.3333, 0.4207], ["N", 0.0, 0.5, 0.4074], ["N", 0.1667, 0.8333, 0.4074], ["N", 0.0, 0.0, 0.4074], ["N", 0.1667, 0.3333, 0.4074], ["N", 0.3333, 0.6667, 0.4074], ["N", 0.3333, 0.1667, 0.4074], ["N", 0.5, 0.5, 0.4074], ["N", 0.6667, 0.8333, 0.4074], ["N", 0.5, 0.0, 0.4074], ["N", 0.6667, 0.3333, 0.4074], ["N", 0.8333, 0.6667, 0.4074], ["N", 0.8333, 0.1667, 0.4074], ["Ga", 0.0, 0.5, 0.3668], ["Ga", 0.1667, 0.8333, 0.3668], ["Ga", 0.0, 0.0, 0.3668], ["Ga", 0.1667, 0.3333, 0.3668], ["Ga", 0.3333, 0.6667, 0.3668], ["Ga", 0.3333, 0.1667, 0.3668], ["Ga", 0.5, 0.5, 0.3668], ["Ga", 0.6667, 0.8333, 0.3668], ["Ga", 0.5, 0.0, 0.3668], ["Ga", 0.6667, 0.3333, 0.3668], ["Ga", 0.8333, 0.6667, 0.3668], ["Ga", 0.8333, 0.1667, 0.3668], ["N", 0.1667, 0.6667, 0.3535], ["N", 0.3333, 1.0, 0.3535], ["N", 0.1667, 0.1667, 0.3535], ["N", 0.3333, 0.5, 0.3535], ["N", 0.5, 0.8333, 0.3535], ["N", 0.5, 0.3333, 0.3535], ["N", 0.6667, 0.6667, 0.3535], ["N", 0.8333, 1.0, 0.3535], ["N", 0.6667, 0.1667, 0.3535], ["N", 0.8333, 0.5, 0.3535], ["N", 0.0, 0.8333, 0.3535], ["N", 1.0, 0.3333, 0.3535], ["H", 0.3333, 1.0, 0.3323], ["H", 0.1667, 0.1667, 0.3323], ["H", 0.3333, 0.5, 0.3323], ["H", 0.5, 0.8333, 0.3323], ["H", 0.6667, 0.6667, 0.3323], ["H", 0.6667, 0.1667, 0.3323], ["H", 0.8333, 0.5, 0.3323], ["H", 0.0, 0.8333, 0.3323], ["H", 1.0, 0.3333, 0.3323], ["Ga", 0.0057, 0.509, 0.9974], ["Ga", 0.1739, 0.8438, 0.9973], ["Ga", 0.0018, 0.0019, 0.0009], ["Ga", 0.1674, 0.3387, 0.0021], ["Ga", 0.339, 0.6681, 0.9992], ["Ga", 0.3348, 0.1709, 0.0001], ["Ga", 0.5066, 0.5064, 0.9987], ["Ga", 0.6667, 0.8372, 0.9996], ["Ga", 0.5003, 0.9977, 0.9968], ["Ga", 0.6674, 0.3387, 0.0064], ["Ga", 0.8374, 0.6731, 0.9982], ["Ga", 0.8384, 0.1704, 0.007], ["N", 0.1719, 0.6733, 0.0119], ["N", 0.3408, 0.0064, 0.0125], ["N", 0.1682, 0.1704, 0.0139], ["N", 0.3381, 0.502, 0.0137], ["N", 0.5014, 0.8374, 0.0133], ["N", 0.5007, 0.3356, 0.0142], ["N", 0.6731, 0.6743, 0.0133], ["N", 0.8342, 0.0026, 0.0145], ["N", 0.6673, 0.1682, 0.0117], ["N", 0.8368, 0.5046, 0.0122], ["N", 0.0054, 0.8369, 0.0133], ["N", 0.9993, 0.3417, 0.0143], ["Ga", 0.1683, 0.6686, 0.0527], ["Ga", 0.3337, 1.0, 0.053], ["Ga", 0.1669, 0.1667, 0.0541], ["Ga", 0.335, 0.5013, 0.0538], ["Ga", 0.4999, 0.8335, 0.0535], ["Ga", 0.4979, 0.3337, 0.0547], ["Ga", 0.6678, 0.6676, 0.0534], ["Ga", 0.8332, 0.9979, 0.0549], ["Ga", 0.6644, 0.1647, 0.0548], ["Ga", 0.8364, 0.5032, 0.0539], ["Ga", 0.0014, 0.8335, 0.0534], ["Ga", 0.0017, 0.3365, 0.0549], ["N", 0.0, 0.5, 0.0672], ["N", 0.1667, 0.8333, 0.0672], ["N", 0.0, 0.0, 0.0672], ["N", 0.1667, 0.3333, 0.0672], ["N", 0.3333, 0.6667, 0.0672], ["N", 0.3333, 0.1667, 0.0672], ["N", 0.5, 0.5, 0.0672], ["N", 0.6667, 0.8333, 0.0672], ["N", 0.5, 0.0, 0.0672], ["N", 0.6667, 0.3333, 0.0672], ["N", 0.8333, 0.6667, 0.0672], ["N", 0.8333, 0.1667, 0.0672], ["Ga", 0.0, 0.5, 0.1078], ["Ga", 0.1667, 0.8333, 0.1078], ["Ga", 0.0, 0.0, 0.1078], ["Ga", 0.1667, 0.3333, 0.1078], ["Ga", 0.3333, 0.6667, 0.1078], ["Ga", 0.3333, 0.1667, 0.1078], ["Ga", 0.5, 0.5, 0.1078], ["Ga", 0.6667, 0.8333, 0.1078], ["Ga", 0.5, 0.0, 0.1078], ["Ga", 0.6667, 0.3333, 0.1078], ["Ga", 0.8333, 0.6667, 0.1078], ["Ga", 0.8333, 0.1667, 0.1078], ["N", 0.1667, 0.6667, 0.1211], ["N", 0.3333, 1.0, 0.1211], ["N", 0.1667, 0.1667, 0.1211], ["N", 0.3333, 0.5, 0.1211], ["N", 0.5, 0.8333, 0.1211], ["N", 0.5, 0.3333, 0.1211], ["N", 0.6667, 0.6667, 0.1211], ["N", 0.8333, 1.0, 0.1211], ["N", 0.6667, 0.1667, 0.1211], ["N", 0.8333, 0.5, 0.1211], ["N", 0.0, 0.8333, 0.1211], ["N", 1.0, 0.3333, 0.1211], ["Ga", 0.1667, 0.6667, 0.1617], ["Ga", 0.3333, 1.0, 0.1617], ["Ga", 0.1667, 0.1667, 0.1617], ["Ga", 0.3333, 0.5, 0.1617], ["Ga", 0.5, 0.8333, 0.1617], ["Ga", 0.5, 0.3333, 0.1617], ["Ga", 0.6667, 0.6667, 0.1617], ["Ga", 0.8333, 1.0, 0.1617], ["Ga", 0.6667, 0.1667, 0.1617], ["Ga", 0.8333, 0.5, 0.1617], ["Ga", 0.0, 0.8333, 0.1617], ["Ga", 1.0, 0.3333, 0.1617], ["N", 0.0, 0.5, 0.175], ["N", 0.1667, 0.8333, 0.175], ["N", 0.0, 0.0, 0.175], ["N", 0.1667, 0.3333, 0.175], ["N", 0.3333, 0.6667, 0.175], ["N", 0.3333, 0.1667, 0.175], ["N", 0.5, 0.5, 0.175], ["N", 0.6667, 0.8333, 0.175], ["N", 0.5, 0.0, 0.175], ["N", 0.6667, 0.3333, 0.175], ["N", 0.8333, 0.6667, 0.175], ["N", 0.8333, 0.1667, 0.175], ["Ga", 0.0, 0.5, 0.2156], ["Ga", 0.1667, 0.8333, 0.2156], ["Ga", 0.0, 0.0, 0.2156], ["Ga", 0.1667, 0.3333, 0.2156], ["Ga", 0.3333, 0.6667, 0.2156], ["Ga", 0.3333, 0.1667, 0.2156], ["Ga", 0.5, 0.5, 0.2156], ["Ga", 0.6667, 0.8333, 0.2156], ["Ga", 0.5, 0.0, 0.2156], ["Ga", 0.6667, 0.3333, 0.2156], ["Ga", 0.8333, 0.6667, 0.2156], ["Ga", 0.8333, 0.1667, 0.2156], ["N", 0.1667, 0.6667, 0.2289], ["N", 0.3333, 1.0, 0.2289], ["N", 0.1667, 0.1667, 0.2289], ["N", 0.3333, 0.5, 0.2289], ["N", 0.5, 0.8333, 0.2289], ["N", 0.5, 0.3333, 0.2289], ["N", 0.6667, 0.6667, 0.2289], ["N", 0.8333, 1.0, 0.2289], ["N", 0.6667, 0.1667, 0.2289], ["N", 0.8333, 0.5, 0.2289], ["N", 0.0, 0.8333, 0.2289], ["N", 1.0, 0.3333, 0.2289], ["H", 0.3333, 1.0, 0.2501], ["H", 0.1667, 0.1667, 0.2501], ["H", 0.3333, 0.5, 0.2501], ["H", 0.5, 0.8333, 0.2501], ["H", 0.6667, 0.6667, 0.2501], ["H", 0.6667, 0.1667, 0.2501], ["H", 0.8333, 0.5, 0.2501], ["H", 0.0, 0.8333, 0.2501], ["H", 1.0, 0.3333, 0.2501], ["O", 0.3375, 0.0191, 0.7782], ["O", 0.0017, 0.285, 0.843], ["O", 0.0653, 0.5306, 0.6176], ["Y", 0.4023, 0.0829, 0.9336], ["O", 0.0662, 0.7672, 0.7845], ["O", 0.4276, 0.8496, 0.669], ["O", 0.5101, 0.9975, 0.9582], ["Y", 0.6167, 0.0956, 0.645], ["O", 0.3105, 0.2963, 0.6669], ["O", 0.7232, 0.5991, 0.8243], ["O", 0.6442, 0.7141, 0.9103], ["O", 0.5471, 0.1877, 0.6759], ["Y", 0.6864, 0.3832, 0.8137], ["O", 0.1029, 0.0598, 0.793], ["O", 0.314, 0.0467, 0.8921], ["O", 0.007, 0.0417, 0.6773], ["O", 0.6574, 0.3234, 0.624], ["O", 0.3795, 0.6392, 0.6207], ["O", 0.4411, 0.4161, 0.618], ["Y", 0.1553, 0.3164, 0.8767], ["O", 0.9863, 0.0121, 0.9636], ["Y", 0.1425, 0.4393, 0.8109], ["Y", 0.289, 0.82, 0.7987], ["O", 0.8242, 0.2007, 0.6201], ["O", 0.2814, 0.5028, 0.8494], ["Y", 0.9818, 0.0786, 0.8255], ["Y", 0.7065, 0.265, 0.7118], ["O", 0.3396, 0.4564, 0.7924], ["O", 0.651, 0.4423, 0.7001], ["Ta", 0.5813, 0.9304, 0.8473], ["Y", 0.3712, 0.6311, 0.7542], ["O", 0.2645, 0.6874, 0.7223], ["Y", 0.5549, 0.0694, 0.7712], ["O", 0.05, 0.1166, 0.9034], ["Y", 0.1035, 0.9844, 0.8798], ["O", 0.003, 0.9828, 0.6201], ["Y", 0.9376, 0.1099, 0.6407], ["O", 0.8735, 0.3553, 0.6795], ["Y", 0.2464, 0.7248, 0.64], ["O", 0.2882, 0.1992, 0.7458], ["O", 0.3618, 0.6571, 0.9617], ["Y", 0.48, 0.2474, 0.8692], ["Y", 0.0889, 0.5128, 0.699], ["O", 0.0215, 0.5324, 0.9596], ["Y", 0.3123, 0.2343, 0.7886], ["O", 0.9282, 0.4852, 0.8148], ["Y", 0.0513, 0.7138, 0.9341], ["O", 0.6709, 0.8611, 0.9622], ["O", 0.2866, 0.3951, 0.9162], ["Y", 0.9583, 0.5457, 0.7686], ["O", 0.8727, 0.6949, 0.9609], ["O", 0.2628, 0.7207, 0.9159], ["O", 0.7847, 0.7592, 0.691], ["Ta", 0.7073, 0.614, 0.7175], ["O", 0.7342, 0.0071, 0.6694], ["O", 0.5345, 0.0656, 0.7278], ["O", 0.4604, 0.8316, 0.7723], ["Y", 0.5004, 0.8195, 0.9333], ["Y", 0.8992, 0.3984, 0.8624], ["Y", 0.1309, 0.9597, 0.7565], ["O", 0.5705, 0.6345, 0.7353], ["O", 0.1506, 0.3123, 0.622], ["Y", 0.8276, 0.8368, 0.9387], ["O", 0.7687, 0.0057, 0.8427], ["O", 0.5013, 0.5588, 0.6634], ["O", 0.1819, 0.5969, 0.7801], ["O", 0.2235, 0.5206, 0.6654], ["Y", 0.4853, 0.5301, 0.8304], ["O", 0.9413, 0.8708, 0.8475], ["Y", 0.1809, 0.5068, 0.936], ["O", 0.4584, 0.9509, 0.618], ["Y", 0.8872, 0.4678, 0.6415], ["O", 0.8969, 0.5907, 0.8683], ["O", 0.4696, 0.318, 0.8227], ["O", 0.8452, 0.646, 0.6257], ["O", 0.6774, 0.2756, 0.8533], ["Y", 0.2822, 0.6824, 0.8717], ["Ta", 0.9909, 0.2424, 0.7443], ["Y", 0.5375, 0.367, 0.6575], ["O", 0.1894, 0.7466, 0.8404], ["O", 0.5432, 0.4804, 0.8724], ["Y", 0.3574, 0.9067, 0.7065], ["O", 0.5489, 0.505, 0.9635], ["Y", 0.7649, 0.6818, 0.8732], ["O", 0.1424, 0.3452, 0.7195], ["Y", 0.2019, 0.17, 0.705], ["O", 0.1783, 0.1652, 0.8503], ["O", 0.5317, 0.287, 0.9135], ["Y", 0.512, 0.4743, 0.921], ["Y", 0.155, 0.1881, 0.9425], ["O", 0.3312, 0.1837, 0.9621], ["O", 0.1953, 0.8782, 0.9596], ["O", 0.158, 0.8446, 0.6217], ["Y", 0.8311, 0.9719, 0.7047], ["O", 0.5045, 0.7451, 0.8377], ["O", 0.506, 0.8962, 0.8841], ["Y", 0.9735, 0.708, 0.8276], ["O", 0.0144, 0.2566, 0.7828], ["O", 0.1284, 0.3356, 0.9655], ["Ta", 0.3145, 0.4447, 0.6448], ["O", 0.9525, 0.8039, 0.9064], ["O", 0.004, 0.0724, 0.7359], ["Y", 0.5699, 0.7753, 0.6536], ["O", 0.0796, 0.4635, 0.8923], ["O", 0.1937, 0.9619, 0.7112], ["O", 0.8056, 0.1316, 0.7305], ["O", 0.504, 0.9975, 0.8211], ["O", 0.7078, 0.8758, 0.6206], ["O", 0.0557, 0.6623, 0.6685], ["Y", 0.9975, 0.8269, 0.6504], ["O", 0.9525, 0.4031, 0.7371], ["O", 0.6927, 0.3044, 0.7726], ["O", 0.8456, 0.6341, 0.7419]]}, "structure_after_r2scan": {"lattice_angstrom": [[9.567, 5.524, 0.0], [-9.567, 5.524, 0.0], [0.0, 0.0, 48.176]], "sites_fractional": [["Ga", 0.0079, 0.5023, 0.5808], ["Ga", 0.1633, 0.8341, 0.5836], ["Ga", 0.0004, 0.9944, 0.5816], ["Ga", 0.1614, 0.3283, 0.5828], ["Ga", 0.3385, 0.6608, 0.5817], ["Ga", 0.3342, 0.1674, 0.5765], ["Ga", 0.4905, 0.4892, 0.584], ["Ga", 0.6748, 0.8367, 0.5835], ["Ga", 0.4978, 0.9891, 0.5835], ["Ga", 0.6619, 0.3285, 0.5844], ["Ga", 0.831, 0.6621, 0.586], ["Ga", 0.8296, 0.1739, 0.5819], ["N", 0.1756, 0.6734, 0.5691], ["N", 0.3331, 0.9983, 0.5699], ["N", 0.1662, 0.1642, 0.5687], ["N", 0.3288, 0.4919, 0.5684], ["N", 0.504, 0.8281, 0.5689], ["N", 0.5023, 0.3321, 0.5684], ["N", 0.6629, 0.6599, 0.5716], ["N", 0.8378, 0.0066, 0.5692], ["N", 0.6583, 0.1627, 0.5693], ["N", 0.8317, 0.4957, 0.5708], ["N", 0.9948, 0.8254, 0.569], ["N", 0.9999, 0.3327, 0.568], ["Ga", 0.1686, 0.6682, 0.5287], ["Ga", 0.3335, 0.9981, 0.5285], ["Ga", 0.1653, 0.1667, 0.5279], ["Ga", 0.3328, 0.499, 0.5285], ["Ga", 0.5009, 0.8326, 0.5288], ["Ga", 0.5023, 0.335, 0.5279], ["Ga", 0.6665, 0.6658, 0.53], ["Ga", 0.8335, 0.0011, 0.5289], ["Ga", 0.6653, 0.1664, 0.529], ["Ga", 0.8327, 0.4998, 0.5296], ["Ga", 0.9987, 0.8312, 0.5288], ["Ga", 1.0, 0.333, 0.5282], ["N", 0.0, 0.5, 0.5152], ["N", 0.1667, 0.8333, 0.5152], ["N", 0.0, 0.0, 0.5152], ["N", 0.1667, 0.3333, 0.5152], ["N", 0.3333, 0.6667, 0.5152], ["N", 0.3333, 0.1667, 0.5152], ["N", 0.5, 0.5, 0.5152], ["N", 0.6667, 0.8333, 0.5152], ["N", 0.5, 0.0, 0.5152], ["N", 0.6667, 0.3333, 0.5152], ["N", 0.8333, 0.6667, 0.5152], ["N", 0.8333, 0.1667, 0.5152], ["Ga", 0.0, 0.5, 0.4746], ["Ga", 0.1667, 0.8333, 0.4746], ["Ga", 0.0, 0.0, 0.4746], ["Ga", 0.1667, 0.3333, 0.4746], ["Ga", 0.3333, 0.6667, 0.4746], ["Ga", 0.3333, 0.1667, 0.4746], ["Ga", 0.5, 0.5, 0.4746], ["Ga", 0.6667, 0.8333, 0.4746], ["Ga", 0.5, 0.0, 0.4746], ["Ga", 0.6667, 0.3333, 0.4746], ["Ga", 0.8333, 0.6667, 0.4746], ["Ga", 0.8333, 0.1667, 0.4746], ["N", 0.1667, 0.6667, 0.4613], ["N", 0.3333, 1.0, 0.4613], ["N", 0.1667, 0.1667, 0.4613], ["N", 0.3333, 0.5, 0.4613], ["N", 0.5, 0.8333, 0.4613], ["N", 0.5, 0.3333, 0.4613], ["N", 0.6667, 0.6667, 0.4613], ["N", 0.8333, 1.0, 0.4613], ["N", 0.6667, 0.1667, 0.4613], ["N", 0.8333, 0.5, 0.4613], ["N", 0.0, 0.8333, 0.4613], ["N", 1.0, 0.3333, 0.4613], ["Ga", 0.1667, 0.6667, 0.4207], ["Ga", 0.3333, 1.0, 0.4207], ["Ga", 0.1667, 0.1667, 0.4207], ["Ga", 0.3333, 0.5, 0.4207], ["Ga", 0.5, 0.8333, 0.4207], ["Ga", 0.5, 0.3333, 0.4207], ["Ga", 0.6667, 0.6667, 0.4207], ["Ga", 0.8333, 1.0, 0.4207], ["Ga", 0.6667, 0.1667, 0.4207], ["Ga", 0.8333, 0.5, 0.4207], ["Ga", 0.0, 0.8333, 0.4207], ["Ga", 1.0, 0.3333, 0.4207], ["N", 0.0, 0.5, 0.4074], ["N", 0.1667, 0.8333, 0.4074], ["N", 0.0, 0.0, 0.4074], ["N", 0.1667, 0.3333, 0.4074], ["N", 0.3333, 0.6667, 0.4074], ["N", 0.3333, 0.1667, 0.4074], ["N", 0.5, 0.5, 0.4074], ["N", 0.6667, 0.8333, 0.4074], ["N", 0.5, 0.0, 0.4074], ["N", 0.6667, 0.3333, 0.4074], ["N", 0.8333, 0.6667, 0.4074], ["N", 0.8333, 0.1667, 0.4074], ["Ga", 0.0, 0.5, 0.3668], ["Ga", 0.1667, 0.8333, 0.3668], ["Ga", 0.0, 0.0, 0.3668], ["Ga", 0.1667, 0.3333, 0.3668], ["Ga", 0.3333, 0.6667, 0.3668], ["Ga", 0.3333, 0.1667, 0.3668], ["Ga", 0.5, 0.5, 0.3668], ["Ga", 0.6667, 0.8333, 0.3668], ["Ga", 0.5, 0.0, 0.3668], ["Ga", 0.6667, 0.3333, 0.3668], ["Ga", 0.8333, 0.6667, 0.3668], ["Ga", 0.8333, 0.1667, 0.3668], ["N", 0.1667, 0.6667, 0.3535], ["N", 0.3333, 1.0, 0.3535], ["N", 0.1667, 0.1667, 0.3535], ["N", 0.3333, 0.5, 0.3535], ["N", 0.5, 0.8333, 0.3535], ["N", 0.5, 0.3333, 0.3535], ["N", 0.6667, 0.6667, 0.3535], ["N", 0.8333, 1.0, 0.3535], ["N", 0.6667, 0.1667, 0.3535], ["N", 0.8333, 0.5, 0.3535], ["N", 0.0, 0.8333, 0.3535], ["N", 1.0, 0.3333, 0.3535], ["H", 0.3333, 1.0, 0.3323], ["H", 0.1667, 0.1667, 0.3323], ["H", 0.3333, 0.5, 0.3323], ["H", 0.5, 0.8333, 0.3323], ["H", 0.6667, 0.6667, 0.3323], ["H", 0.6667, 0.1667, 0.3323], ["H", 0.8333, 0.5, 0.3323], ["H", 0.0, 0.8333, 0.3323], ["H", 1.0, 0.3333, 0.3323], ["Ga", 0.0021, 0.5064, 0.9981], ["Ga", 0.1701, 0.8401, 0.9973], ["Ga", 0.0002, 0.9998, 0.0004], ["Ga", 0.1658, 0.3345, 0.0011], ["Ga", 0.3342, 0.6648, 0.999], ["Ga", 0.3339, 0.1678, 0.9986], ["Ga", 0.5019, 0.5039, 0.9987], ["Ga", 0.6632, 0.8355, 0.9992], ["Ga", 0.4958, 0.995, 0.9966], ["Ga", 0.666, 0.3373, 0.0062], ["Ga", 0.8342, 0.6728, 0.9982], ["Ga", 0.8367, 0.1686, 0.0063], ["N", 0.1685, 0.6705, 0.0122], ["N", 0.3374, 0.0038, 0.0124], ["N", 0.1679, 0.1677, 0.0134], ["N", 0.3338, 0.4995, 0.0136], ["N", 0.4977, 0.8346, 0.013], ["N", 0.4986, 0.3335, 0.0136], ["N", 0.6687, 0.6716, 0.013], ["N", 0.8324, 0.0008, 0.0141], ["N", 0.6653, 0.1663, 0.0117], ["N", 0.8343, 0.5041, 0.0125], ["N", 0.0024, 0.8348, 0.0133], ["N", 0.9986, 0.3393, 0.014], ["Ga", 0.168, 0.6685, 0.0527], ["Ga", 0.3332, 0.9999, 0.0528], ["Ga", 0.1671, 0.1665, 0.0536], ["Ga", 0.3341, 0.5008, 0.0536], ["Ga", 0.4992, 0.8331, 0.0532], ["Ga", 0.4972, 0.3333, 0.0542], ["Ga", 0.6673, 0.6674, 0.0531], ["Ga", 0.8331, 0.9977, 0.0545], ["Ga", 0.6643, 0.1644, 0.0545], ["Ga", 0.8359, 0.5032, 0.0539], ["Ga", 0.0011, 0.8333, 0.0533], ["Ga", 0.0018, 0.3363, 0.0545], ["N", 0.0, 0.5, 0.0672], ["N", 0.1667, 0.8333, 0.0672], ["N", 0.0, 0.0, 0.0672], ["N", 0.1667, 0.3333, 0.0672], ["N", 0.3333, 0.6667, 0.0672], ["N", 0.3333, 0.1667, 0.0672], ["N", 0.5, 0.5, 0.0672], ["N", 0.6667, 0.8333, 0.0672], ["N", 0.5, 0.0, 0.0672], ["N", 0.6667, 0.3333, 0.0672], ["N", 0.8333, 0.6667, 0.0672], ["N", 0.8333, 0.1667, 0.0672], ["Ga", 0.0, 0.5, 0.1078], ["Ga", 0.1667, 0.8333, 0.1078], ["Ga", 0.0, 0.0, 0.1078], ["Ga", 0.1667, 0.3333, 0.1078], ["Ga", 0.3333, 0.6667, 0.1078], ["Ga", 0.3333, 0.1667, 0.1078], ["Ga", 0.5, 0.5, 0.1078], ["Ga", 0.6667, 0.8333, 0.1078], ["Ga", 0.5, 0.0, 0.1078], ["Ga", 0.6667, 0.3333, 0.1078], ["Ga", 0.8333, 0.6667, 0.1078], ["Ga", 0.8333, 0.1667, 0.1078], ["N", 0.1667, 0.6667, 0.1211], ["N", 0.3333, 1.0, 0.1211], ["N", 0.1667, 0.1667, 0.1211], ["N", 0.3333, 0.5, 0.1211], ["N", 0.5, 0.8333, 0.1211], ["N", 0.5, 0.3333, 0.1211], ["N", 0.6667, 0.6667, 0.1211], ["N", 0.8333, 1.0, 0.1211], ["N", 0.6667, 0.1667, 0.1211], ["N", 0.8333, 0.5, 0.1211], ["N", 0.0, 0.8333, 0.1211], ["N", 1.0, 0.3333, 0.1211], ["Ga", 0.1667, 0.6667, 0.1617], ["Ga", 0.3333, 1.0, 0.1617], ["Ga", 0.1667, 0.1667, 0.1617], ["Ga", 0.3333, 0.5, 0.1617], ["Ga", 0.5, 0.8333, 0.1617], ["Ga", 0.5, 0.3333, 0.1617], ["Ga", 0.6667, 0.6667, 0.1617], ["Ga", 0.8333, 1.0, 0.1617], ["Ga", 0.6667, 0.1667, 0.1617], ["Ga", 0.8333, 0.5, 0.1617], ["Ga", 0.0, 0.8333, 0.1617], ["Ga", 1.0, 0.3333, 0.1617], ["N", 0.0, 0.5, 0.175], ["N", 0.1667, 0.8333, 0.175], ["N", 0.0, 0.0, 0.175], ["N", 0.1667, 0.3333, 0.175], ["N", 0.3333, 0.6667, 0.175], ["N", 0.3333, 0.1667, 0.175], ["N", 0.5, 0.5, 0.175], ["N", 0.6667, 0.8333, 0.175], ["N", 0.5, 0.0, 0.175], ["N", 0.6667, 0.3333, 0.175], ["N", 0.8333, 0.6667, 0.175], ["N", 0.8333, 0.1667, 0.175], ["Ga", 0.0, 0.5, 0.2156], ["Ga", 0.1667, 0.8333, 0.2156], ["Ga", 0.0, 0.0, 0.2156], ["Ga", 0.1667, 0.3333, 0.2156], ["Ga", 0.3333, 0.6667, 0.2156], ["Ga", 0.3333, 0.1667, 0.2156], ["Ga", 0.5, 0.5, 0.2156], ["Ga", 0.6667, 0.8333, 0.2156], ["Ga", 0.5, 0.0, 0.2156], ["Ga", 0.6667, 0.3333, 0.2156], ["Ga", 0.8333, 0.6667, 0.2156], ["Ga", 0.8333, 0.1667, 0.2156], ["N", 0.1667, 0.6667, 0.2289], ["N", 0.3333, 1.0, 0.2289], ["N", 0.1667, 0.1667, 0.2289], ["N", 0.3333, 0.5, 0.2289], ["N", 0.5, 0.8333, 0.2289], ["N", 0.5, 0.3333, 0.2289], ["N", 0.6667, 0.6667, 0.2289], ["N", 0.8333, 1.0, 0.2289], ["N", 0.6667, 0.1667, 0.2289], ["N", 0.8333, 0.5, 0.2289], ["N", 0.0, 0.8333, 0.2289], ["N", 1.0, 0.3333, 0.2289], ["H", 0.3333, 1.0, 0.2501], ["H", 0.1667, 0.1667, 0.2501], ["H", 0.3333, 0.5, 0.2501], ["H", 0.5, 0.8333, 0.2501], ["H", 0.6667, 0.6667, 0.2501], ["H", 0.6667, 0.1667, 0.2501], ["H", 0.8333, 0.5, 0.2501], ["H", 0.0, 0.8333, 0.2501], ["H", 1.0, 0.3333, 0.2501], ["O", 0.2898, 0.0081, 0.7805], ["O", 0.9426, 0.2594, 0.8442], ["O", 0.0395, 0.5228, 0.6177], ["Y", 0.4137, 0.0866, 0.9295], ["O", 0.0259, 0.7557, 0.7847], ["O", 0.3796, 0.8217, 0.6718], ["O", 0.5007, 0.993, 0.9584], ["Y", 0.6218, 0.1272, 0.6473], ["O", 0.2894, 0.297, 0.6687], ["O", 0.672, 0.5918, 0.8238], ["O", 0.6204, 0.7089, 0.9109], ["O", 0.5156, 0.1893, 0.6764], ["Y", 0.6381, 0.3775, 0.8101], ["O", 0.046, 0.0413, 0.7931], ["O", 0.2779, 0.0657, 0.895], ["O", 0.9704, 0.0134, 0.676], ["O", 0.6438, 0.327, 0.6238], ["O", 0.3517, 0.6339, 0.6203], ["O", 0.4249, 0.4101, 0.6185], ["Y", 0.0988, 0.2887, 0.8774], ["O", 0.9842, 0.0043, 0.9632], ["Y", 0.0854, 0.4112, 0.8118], ["Y", 0.2412, 0.8102, 0.8022], ["O", 0.8172, 0.2013, 0.6197], ["O", 0.2236, 0.4729, 0.849], ["Y", 0.9236, 0.0519, 0.8264], ["Y", 0.6567, 0.2532, 0.715], ["O", 0.2856, 0.4397, 0.7935], ["O", 0.6068, 0.4325, 0.7038], ["Ta", 0.5313, 0.9283, 0.854], ["Y", 0.3158, 0.611, 0.7579], ["O", 0.1979, 0.6594, 0.7257], ["Y", 0.5009, 0.0502, 0.7715], ["O", 0.0075, 0.0868, 0.9045], ["Y", 0.0687, 0.9654, 0.8787], ["O", 0.0088, 0.9866, 0.6191], ["Y", 0.9007, 0.0785, 0.6386], ["O", 0.8197, 0.3417, 0.6787], ["Y", 0.2117, 0.7009, 0.6418], ["O", 0.2393, 0.184, 0.7471], ["O", 0.3429, 0.6483, 0.9614], ["Y", 0.4418, 0.2476, 0.8677], ["Y", 0.043, 0.489, 0.6989], ["O", 0.0064, 0.5194, 0.9601], ["Y", 0.2583, 0.2178, 0.7903], ["O", 0.876, 0.4689, 0.8133], ["Y", 0.0299, 0.7012, 0.9351], ["O", 0.662, 0.8565, 0.9618], ["O", 0.2559, 0.3749, 0.9134], ["Y", 0.9291, 0.5368, 0.7686], ["O", 0.8552, 0.6908, 0.9605], ["O", 0.2453, 0.7036, 0.9145], ["O", 0.7294, 0.7413, 0.704], ["Ta", 0.6449, 0.585, 0.7265], ["O", 0.7044, 0.9989, 0.6675], ["O", 0.4825, 0.0456, 0.7284], ["O", 0.4102, 0.8157, 0.7751], ["Y", 0.4865, 0.8127, 0.9332], ["Y", 0.8407, 0.3759, 0.8623], ["Y", 0.0858, 0.9476, 0.7571], ["O", 0.4923, 0.5815, 0.7427], ["O", 0.1401, 0.31, 0.6207], ["Y", 0.8203, 0.8415, 0.9371], ["O", 0.7066, 0.9789, 0.842], ["O", 0.4764, 0.5691, 0.6616], ["O", 0.139, 0.5852, 0.7847], ["O", 0.1833, 0.4991, 0.6655], ["Y", 0.4362, 0.5223, 0.8313], ["O", 0.8929, 0.8545, 0.8481], ["Y", 0.1626, 0.4924, 0.9363], ["O", 0.4881, 0.9544, 0.6207], ["Y", 0.8639, 0.4717, 0.6413], ["O", 0.8412, 0.5672, 0.8663], ["O", 0.4237, 0.3146, 0.8226], ["O", 0.8403, 0.6533, 0.6247], ["O", 0.6272, 0.2623, 0.8488], ["Y", 0.2137, 0.6439, 0.8715], ["Ta", 0.941, 0.2225, 0.7434], ["Y", 0.5159, 0.3708, 0.6592], ["O", 0.131, 0.7371, 0.8431], ["O", 0.5017, 0.4746, 0.872], ["Y", 0.3053, 0.8776, 0.7082], ["O", 0.5174, 0.4934, 0.9626], ["Y", 0.7228, 0.6703, 0.873], ["O", 0.089, 0.3207, 0.7174], ["Y", 0.1643, 0.1564, 0.7053], ["O", 0.1254, 0.1452, 0.8493], ["O", 0.5273, 0.2933, 0.9105], ["Y", 0.4863, 0.4667, 0.9205], ["Y", 0.1516, 0.1711, 0.94], ["O", 0.3313, 0.1714, 0.9604], ["O", 0.1793, 0.8603, 0.9597], ["O", 0.1577, 0.8431, 0.6217], ["Y", 0.7936, 0.9583, 0.7039], ["O", 0.4377, 0.7328, 0.8513], ["O", 0.5089, 0.9561, 0.8923], ["Y", 0.9186, 0.691, 0.8265], ["O", 0.9635, 0.24, 0.7819], ["O", 0.1262, 0.3197, 0.9644], ["Ta", 0.2913, 0.4402, 0.6455], ["O", 0.9306, 0.7849, 0.9056], ["O", 0.9611, 0.0563, 0.7352], ["Y", 0.5372, 0.7872, 0.6489], ["O", 0.0334, 0.4452, 0.8928], ["O", 0.1521, 0.9467, 0.7116], ["O", 0.7575, 0.1119, 0.7295], ["O", 0.4376, 0.9742, 0.8275], ["O", 0.7129, 0.8686, 0.6205], ["O", 0.0263, 0.6521, 0.669], ["Y", 0.9954, 0.833, 0.6495], ["O", 0.9045, 0.3844, 0.7366], ["O", 0.6344, 0.2791, 0.7703], ["O", 0.7734, 0.5942, 0.7522]]}, "definitions": "The barrier for holes is the channel's valence edge less the insulator's, and that for electrons is the insulator's conduction edge less the channel's. By our own rule, the glass's valence edge passes over one filled level for every 20 anions, which in oxides usually puts it 0.2 to 0.7 eV under the highest, and with nitrogen can put it further. Its conduction edge passes over up to as many empty levels that are spread over fewer than ten atoms.", "run_times": ["r²SCAN and HSE06 on the channel's crystal (4 atoms): 11 s on 16 vCPUs (Intel Xeon).", "melt, quench and vibrations of the glass with PET-MAD, 6 runs (99 atoms): 1,136 to 1,350 s each on 4 vCPUs (AMD EPYC, Intel Xeon).", "r²SCAN relaxation of the glass in the DFT code, 6 runs (99 atoms): 85 to 481 s each on 16 vCPUs (AMD EPYC, Intel Xeon).", "levels of the glass in the DFT code, once with HSE06 and twice with dielectric-dependent PBE0, 6 runs (99 atoms): 173 to 335 s each on 16 vCPUs (AMD EPYC).", "melt and quench of the insulator on the channel with PET-MAD, 10 runs (281 atoms): 1,402 to 5,610 s each on 16 vCPUs (AMD EPYC).", "r²SCAN relaxation of the stack in the DFT code, 10 runs (371 atoms): 332 to 709 s each on 16 vCPUs (AMD EPYC, Intel Xeon)."]}